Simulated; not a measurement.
{"formula": "Sr2MgCu4Ga3", "space_group": "P-4m2", "property": "Bader charges", "method": {"name": "r²SCAN, with Bader's analysis of the density", "program": "our DFT code", "known_error": "In our tests on over 100 crystals, our DFT code's and VASP's mean charges of an element differed by 0.01 e in the median, and by about 0.3 e at most, in perchlorates, where our DFT code's match a calculation with all the electrons."}, "notes": ["Sites are numbered by element in the order of the structure's list, and are given only where an element's atoms differ by 0.05 e or more.", "A Bader charge is not an oxidation state: in a salt it's usually smaller, and in an alloy it also counts how the atoms share the space.", "Our own script averages the atoms' charges, and gives any maximum of the density on a bond between two like atoms of a non-metal or metalloid to those atoms.", "Electrons between the atoms, as in an electride, count as an atom's unless the density has a maximum there."], "structure": {"cell": {"a": 4.331, "c": 10.367}, "sites": [["Sr", "2g", 0, 0.5, 0.2625], ["Mg", "1a", 0, 0, 0], ["Cu", "1c", 0.5, 0.5, 0.5], ["Cu", "1d", 0, 0, 0.5], ["Cu", "2g", 0, 0.5, 0.8581], ["Ga", "1b", 0.5, 0.5, 0], ["Ga", "2g", 0, 0.5, 0.6146]], "relaxed_in": "r²SCAN", "starting_structure": "a calculated one from the Alexandria database"}, "values": {"mean_charges_e": {"Sr": 1.37, "Mg": 1.4, "Cu": -0.75, "Ga": -0.38}, "charges_of_unlike_sites_e": {"Cu1": -0.42, "Cu2": -0.41, "Cu3": -1.08, "Ga1": -0.6, "Ga2": -0.27}, "mean_basin_volumes_Å3": {"Sr": 18.8, "Mg": 7.9, "Cu": 21.0, "Ga": 21.6}}, "ground_state": {"method": "r²SCAN", "program": "our DFT code", "energy_above_hull_meV_per_atom": 78, "magnetic_order": "none"}, "run_times": {"this_property": ["Our DFT code, r²SCAN single point with Bader charges (10 atoms, 432 k-points): 93 s on 4 vCPUs (Intel Xeon)."]}}